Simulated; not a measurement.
{"material": "amorphous Sr₀.₇Ga₀.₃O₁.₁₅ on Ge", "family": "amorphous insulators on silicon, germanium and other cubic channels", "design": {"channel": "Ge", "host": "Sr", "guest": "Ga", "share": 0.3, "nitrogen": 0}, "what": "one cell of amorphous Sr₀.₇Ga₀.₃O₁.₁₅", "formula": "Ga14Sr33O54", "method": "Quenched from the melt with the learned potential PET-MAD, which also gave the vibrations, and relaxed with its cell in r²SCAN (our DFT code). The gap with vibrations is from one snapshot, so its difference from the gap at rest is noisy. A gap is at Γ. It passes over one filled level for every 20 anions, and up to as many empty ones that are spread over fewer than ten atoms. Our DFT code is version 0.2.0, and VASP is version 6.6.1, in our patched build r10. PET-MAD gives forces in two ways, as the gradient of its energy and by a quicker direct prediction, which needn't agree with it. This cell was quenched with the gradient, and the glasses in the method's own check against measurements with the direct forces. The optical permittivity is from r²SCAN in VASP.", "check_against_measurements": {"summary": "This method failed its check, against internal photoemission from one group on 12 channels and photoemission from seven groups on silicon. Between channels, a change in the insulator's conduction edge over the channel's valence edge was 0.68 eV off (root mean square), where 0.5 was allowed and predicting no change gives 0.70. A change of insulator was 0.69 eV off for electrons, against 0.64, and 0.87 for holes, against 0.92. Without silica, both were about twice as far off as predicting no change. Against internal photoemission, the conduction edges of insulators other than silica lay 0.5 eV too low on silicon, on average, and 0.5 eV too high on germanium. Barriers for holes were 0.7 eV too high on average, and Al₂O₃'s and HfO₂'s on silicon 0.9 to 2.3 eV too high. Nine of the alloy channels weren't compared, SiGe among them. The channel's gap, which the barrier for electrons subtracts, is unchecked, as are the density, the permittivity and the bonds.", "properties": {}}, "caveats": ["By our own rule, a cell is partly crystallised if its cations' strongest Bragg peak is over half a perfect crystal's. Glassy ones have 0.15 to 0.4 of it, and some lie between.", "The hybrid's gaps of these glasses can miss those of real films by about 2 eV either way. Silica's is 9.9 eV against a measured 8.9 (Afanas'ev and Stesmans, 2000)."], "quench_ps": 13.8, "partly_crystallised": false, "density_g_cm3": 4.636, "optical_permittivity_zz": 3.244, "gap_ev": {"r2scan": 3.016, "hse06": 4.016, "dielectric_dependent_pbe0": 5.265, "dielectric_dependent_pbe0_with_vibrations": 5.041}, "cations": {"Ga": {"anions_around": 4.0, "median_bond_angstrom": 1.854}, "Sr": {"anions_around": 5.97, "median_bond_angstrom": 2.554}}, "largest_force_left_ev_angstrom": 0.026, "structure_from_learned_potential": {"lattice_angstrom": [[12.016, 0.0, 0.0], [0.0, 12.016, 0.0], [0.0, 0.0, 12.016]], "sites_fractional": [["O", 0.3489, 0.8634, 0.4844], ["O", 0.5842, 0.8676, 0.5466], ["O", 0.1108, 0.7501, 0.669], ["O", 0.8113, 0.9221, 0.6532], ["Sr", 0.1801, 0.6244, 0.5194], ["O", 0.3855, 0.5924, 0.4524], ["O", 0.5006, 0.9977, 0.3321], ["O", 0.6692, 0.6412, 0.9912], ["O", 0.3931, 0.2688, 0.3465], ["Ga", 0.4135, 0.8623, 0.8453], ["Ga", 0.0761, 0.4679, 0.9044], ["O", 0.468, 0.2295, 0.988], ["O", 0.1985, 0.1902, 0.8777], ["Ga", 0.9876, 0.7175, 0.0089], ["Sr", 0.7841, 0.2778, 0.7777], ["O", 0.3717, 0.8661, 0.9957], ["Ga", 0.1077, 0.395, 0.463], ["O", 0.8645, 0.8095, 0.3025], ["Sr", 0.3053, 0.0725, 0.3192], ["Sr", 0.641, 0.027, 0.6805], ["Sr", 0.6273, 0.0839, 0.974], ["Sr", 0.7609, 0.8242, 0.4773], ["Sr", 0.182, 0.3021, 0.7104], ["Sr", 0.009, 0.21, 0.9275], ["O", 0.7803, 0.4287, 0.6496], ["Ga", 0.6883, 0.5455, 0.6215], ["Sr", 0.9773, 0.8907, 0.7492], ["Sr", 0.0375, 0.218, 0.2486], ["O", 0.0128, 0.376, 0.796], ["O", 0.8215, 0.0952, 0.928], ["Sr", 0.1609, 0.5491, 0.1737], ["O", 0.8884, 0.829, 0.9618], ["O", 0.6823, 0.1946, 0.2162], ["Sr", 0.5093, 0.2906, 0.1715], ["Ga", 0.2828, 0.3283, 0.2584], ["O", 0.1259, 0.7906, 0.0217], ["Ga", 0.6843, 0.533, 0.8828], ["Sr", 0.8457, 0.3409, 0.49], ["Sr", 0.9354, 0.6222, 0.347], ["Sr", 0.501, 0.8844, 0.1661], ["O", 0.6764, 0.9189, 0.0872], ["Sr", 0.28, 0.3224, 0.9938], ["O", 0.0353, 0.0082, 0.8954], ["O", 0.4018, 0.7199, 0.7865], ["Sr", 0.2069, 0.9218, 0.6071], ["Sr", 0.8577, 0.4619, 0.0837], ["Ga", 0.9165, 0.9877, 0.9901], ["Sr", 0.7479, 0.7411, 0.1517], ["O", 0.0123, 0.6139, 0.894], ["O", 0.2248, 0.1319, 0.5886], ["O", 0.0041, 0.5027, 0.5015], ["O", 0.7905, 0.1731, 0.6072], ["O", 0.6028, 0.1956, 0.7978], ["O", 0.9648, 0.0356, 0.1306], ["O", 0.0604, 0.3951, 0.0393], ["O", 0.7395, 0.6196, 0.4933], ["O", 0.3176, 0.665, 0.1269], ["O", 0.4861, 0.082, 0.5606], ["O", 0.5477, 0.9351, 0.8366], ["O", 0.6567, 0.3521, 0.4032], ["Sr", 0.5891, 0.5525, 0.3719], ["Ga", 0.0985, 0.1223, 0.5037], ["O", 0.1536, 0.3947, 0.3144], ["O", 0.1287, 0.6881, 0.3338], ["Sr", 0.471, 0.7168, 0.5922], ["O", 0.9462, 0.6369, 0.1318], ["Sr", 0.3402, 0.7318, 0.3233], ["Sr", 0.2153, 0.0172, 0.969], ["Sr", 0.7881, 0.0158, 0.2305], ["O", 0.65, 0.4476, 0.1836], ["Sr", 0.4982, 0.5726, 0.0913], ["Sr", 0.1999, 0.706, 0.8403], ["O", 0.2231, 0.4248, 0.5582], ["O", 0.7881, 0.0286, 0.4275], ["O", 0.2312, 0.2081, 0.1733], ["O", 0.0105, 0.0251, 0.5876], ["O", 0.2936, 0.9401, 0.7873], ["O", 0.5552, 0.7054, 0.2385], ["O", 0.2237, 0.4957, 0.8675], ["Ga", 0.5114, 0.3007, 0.8575], ["Sr", 0.0573, 0.8828, 0.2617], ["O", 0.0348, 0.2594, 0.475], ["O", 0.7129, 0.6274, 0.7568], ["Sr", 0.6984, 0.8008, 0.8744], ["O", 0.5392, 0.5217, 0.6115], ["Ga", 0.2662, 0.7994, 0.0884], ["O", 0.876, 0.3617, 0.2682], ["Sr", 0.6169, 0.1534, 0.4202], ["Ga", 0.477, 0.9509, 0.478], ["Sr", 0.413, 0.3901, 0.5128], ["Ga", 0.859, 0.0455, 0.5622], ["O", 0.5476, 0.451, 0.8951], ["O", 0.3494, 0.4273, 0.1605], ["O", 0.1103, 0.0573, 0.3657], ["O", 0.3929, 0.3199, 0.756], ["Ga", 0.7251, 0.3372, 0.2644], ["Sr", 0.3788, 0.1187, 0.7262], ["O", 0.7967, 0.4356, 0.9019], ["Sr", 0.9266, 0.5436, 0.7118], ["Sr", 0.4077, 0.5179, 0.772], ["O", 0.2659, 0.9033, 0.2008]]}, "structure_after_r2scan": {"lattice_angstrom": [[11.984, -0.235, -0.408], [-0.235, 11.867, -0.433], [-0.408, -0.433, 11.953]], "sites_fractional": [["O", 0.325, 0.8987, 0.517], ["O", 0.5778, 0.8928, 0.5699], ["O", 0.0794, 0.7276, 0.6638], ["O", 0.8244, 0.9198, 0.6142], ["Sr", 0.2215, 0.645, 0.5235], ["O", 0.4077, 0.6346, 0.4632], ["O", 0.4829, 0.9732, 0.3542], ["O", 0.626, 0.6705, 0.0023], ["O", 0.4088, 0.2647, 0.3437], ["Ga", 0.398, 0.8618, 0.8455], ["Ga", 0.0662, 0.4563, 0.9048], ["O", 0.4537, 0.2206, 0.9707], ["O", 0.1812, 0.1685, 0.8525], ["Ga", 0.9829, 0.6939, 0.014], ["Sr", 0.7868, 0.3353, 0.7751], ["O", 0.3615, 0.8594, 0.9958], ["Ga", 0.1332, 0.4041, 0.4627], ["O", 0.8741, 0.8386, 0.3082], ["Sr", 0.3012, 0.0764, 0.3329], ["Sr", 0.6668, 0.0439, 0.7015], ["Sr", 0.6328, 0.0959, 0.9849], ["Sr", 0.7119, 0.8317, 0.4399], ["Sr", 0.1801, 0.3015, 0.7048], ["Sr", 0.9827, 0.1269, 0.7896], ["O", 0.8125, 0.4613, 0.6315], ["Ga", 0.6915, 0.5491, 0.6331], ["Sr", 0.9068, 0.8004, 0.7394], ["Sr", 0.0504, 0.2193, 0.1976], ["O", 0.9972, 0.3553, 0.7938], ["O", 0.799, 0.0127, 0.8878], ["Sr", 0.1785, 0.5554, 0.1903], ["O", 0.8765, 0.7968, 0.9753], ["O", 0.6603, 0.1761, 0.1937], ["Sr", 0.5005, 0.2875, 0.1572], ["Ga", 0.2954, 0.3243, 0.2567], ["O", 0.1214, 0.775, 0.0398], ["Ga", 0.6589, 0.5579, 0.8985], ["Sr", 0.8532, 0.3099, 0.4875], ["Sr", 0.961, 0.6619, 0.3629], ["Sr", 0.5108, 0.8759, 0.1687], ["O", 0.6804, 0.9245, 0.097], ["Sr", 0.2672, 0.3157, 0.9818], ["O", 0.0243, 0.9409, 0.859], ["O", 0.38, 0.7178, 0.7735], ["Sr", 0.1636, 0.9184, 0.6235], ["Sr", 0.8673, 0.4443, 0.0956], ["Ga", 0.9194, 0.9528, 0.9674], ["Sr", 0.7594, 0.7403, 0.1547], ["O", 0.0088, 0.6028, 0.8868], ["O", 0.2479, 0.1504, 0.5609], ["O", 0.0361, 0.5186, 0.4742], ["O", 0.8264, 0.1724, 0.6486], ["O", 0.6266, 0.2194, 0.8221], ["O", 0.9791, 0.0274, 0.0991], ["O", 0.0716, 0.4083, 0.0477], ["O", 0.699, 0.6521, 0.5239], ["O", 0.3362, 0.6802, 0.1494], ["O", 0.4986, 0.1173, 0.5728], ["O", 0.5258, 0.9506, 0.8373], ["O", 0.6737, 0.3417, 0.3957], ["Sr", 0.5705, 0.5364, 0.3921], ["Ga", 0.1068, 0.1393, 0.4897], ["O", 0.1699, 0.3829, 0.3155], ["O", 0.1495, 0.7132, 0.3427], ["Sr", 0.5155, 0.718, 0.6234], ["O", 0.9493, 0.6327, 0.1462], ["Sr", 0.3603, 0.7754, 0.3456], ["Sr", 0.1968, 0.0158, 0.974], ["Sr", 0.8166, 0.0346, 0.229], ["O", 0.6586, 0.4344, 0.1793], ["Sr", 0.5004, 0.5721, 0.111], ["Sr", 0.1849, 0.7172, 0.8431], ["O", 0.247, 0.4431, 0.5744], ["O", 0.7886, 0.0803, 0.4234], ["O", 0.2474, 0.2017, 0.155], ["O", 0.0224, 0.057, 0.5834], ["O", 0.2717, 0.9321, 0.7967], ["O", 0.5893, 0.7168, 0.2652], ["O", 0.2079, 0.4842, 0.8508], ["Ga", 0.5126, 0.3075, 0.8628], ["Sr", 0.0651, 0.8889, 0.2428], ["O", 0.0539, 0.2837, 0.5128], ["O", 0.68, 0.6426, 0.77], ["Sr", 0.6751, 0.8273, 0.9042], ["O", 0.5486, 0.4823, 0.6138], ["Ga", 0.2684, 0.7998, 0.0966], ["O", 0.8763, 0.3061, 0.2475], ["Sr", 0.6005, 0.1488, 0.3984], ["Ga", 0.4631, 0.9703, 0.5112], ["Sr", 0.4206, 0.3129, 0.5507], ["Ga", 0.8668, 0.0501, 0.5534], ["O", 0.5273, 0.4627, 0.9052], ["O", 0.3537, 0.4295, 0.1673], ["O", 0.0949, 0.0831, 0.3432], ["O", 0.3893, 0.3077, 0.7567], ["Ga", 0.7252, 0.3192, 0.2543], ["Sr", 0.3752, 0.1024, 0.7445], ["O", 0.7759, 0.4721, 0.9264], ["Sr", 0.999, 0.5278, 0.6715], ["Sr", 0.39, 0.5135, 0.7561], ["O", 0.2653, 0.9177, 0.2016]]}, "run_times": ["r²SCAN and HSE06 on the channel's crystal in our DFT code (8 atoms): 44 s on 16 vCPUs (Intel Xeon).", "melt and quench of the insulator on the channel with PET-MAD, 10 runs (233 atoms): 810 to 2,174 s each on 16 vCPUs (AMD EPYC).", "r²SCAN relaxation of the stack in our DFT code, 10 runs (233 atoms): 256 to 824 s each on 16 vCPUs (AMD EPYC, Intel Xeon).", "melt, quench and vibrations of the glass with PET-MAD, on its energy's gradient, 6 runs (101 atoms): 3,035 to 3,146 s each on 4 vCPUs (AMD EPYC).", "r²SCAN relaxation of the glass in our DFT code, 6 runs (101 atoms): 178 to 667 s each on 16 vCPUs (AMD EPYC, Intel Xeon).", "levels of the glass in our DFT code, once with HSE06 and twice with dielectric-dependent PBE0, 6 runs (101 atoms): 271 to 488 s each on 16 vCPUs (AMD EPYC)."]}